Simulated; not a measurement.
{"conductor": "IrAl (CsCl type)", "boundary": "Σ51 (551)[1-10] symmetric tilt boundary", "disorientation_deg": 16.1, "series": ["The resistance of grain boundaries in IrAl (CsCl type): symmetric tilt about [1-10]", "The resistance of the Σ51 (551)[1-10] symmetric tilt boundary in cubic conductors"], "method": "Landauer transmission at zero bias between two semi-infinite perfect crystals, from plane-wave PAW DFT in our DFT code, in r²SCAN, PBEsol and LAK (the meta-GGA of Lebeda, Aschebrock and Kümmel), all on one structure. The junction's potential comes from a slab of 520 atoms, with about 15 Å or more of each crystal, k-points that span 57 Å or more, Fermi–Dirac occupations at 300 K and no search for lower electronic states. Each crystal's potential comes from a bulk run of its own. The plane waves fade out smoothly around 570 eV in r²SCAN, 330 eV in PBEsol and 570 eV in LAK. The conductance per area, G, is averaged over the electrons' energies at 300 K, with the atoms at rest, and is summed over 684 inequivalent k-points in r²SCAN, which the program refined. With G₁ and G₂ the perfect crystals' ballistic conductances, the specific resistance is 1/G − (1/G₁ + 1/G₂)/2, a formula that takes the arriving electrons' directions to be randomised. 1 fΩ m² is 10⁻¹⁵ Ω m². In r²SCAN, PBEsol and LAK we left out the program's second self-consistent run, at 300 K and on refined k-points.", "structure_found_by": "The clean boundary is flat, ordered and at 0 K. 3,436 trials on interatomic potentials, ranked by the learned potential PET-MAD, proposed its forms, at the crystal's own composition. r²SCAN relaxed the best in a periodic bicrystal, whose boundaries are about 13 Å apart, and this is the lowest that ended soundly, or the simplest that ties with it. It was then set between two perfect crystals at r²SCAN's lattice, which were held at the offset of that bicrystal's grains, and r²SCAN relaxed the 25 Å between them again, in a slab with about 7 Å or more of each.", "tests": "On 15 ordered grain boundaries in 11 conductors, 25 Å of each crystal in the slab changed the resistance by at most 0.5%. Relaxing a region about 10 Å thicker around each of those boundaries changed its resistance by at most 2%. As a second code, SIESTA with TBtrans repeated 200 of our smaller ordered boundaries in PBEsol, on the same structures and by the same formula. Of those, 95 had a guest, and 183 were drawn at random. It gave no result on 2 more. Our DFT code's whole resistance differed from SIESTA's by a median 1.3%, and by at most 20%.", "lab_check": "We found no usable measurement of the resistance of a boundary or fault in such a compound. On elemental metals' clean boundaries this method missed its lab check, as in earlier studies, since real polycrystals resisted up to several times as much.", "doubts": ["Some of these results are doubtful; see the notes after them."], "results": {"r²SCAN": {"specific_resistance_fOhm_m2": 7.05, "conductance_per_fOhm_m2": 0.0973, "perfect_crystal's_ballistic_conductance_per_fOhm_m2": 0.31, "percent_of_channels_reflected": 68.6, "program's_estimate_of_the_k_sum's_error_in_the_conductance_percent": 0.8}, "PBEsol": {"specific_resistance_fOhm_m2": 6.57, "conductance_per_fOhm_m2": 0.1037, "perfect_crystal's_ballistic_conductance_per_fOhm_m2": 0.325, "percent_of_channels_reflected": 68.1, "program's_estimate_of_the_k_sum's_error_in_the_conductance_percent": 0.8}, "LAK": {"specific_resistance_fOhm_m2": 8.72, "conductance_per_fOhm_m2": 0.08158, "perfect_crystal's_ballistic_conductance_per_fOhm_m2": 0.283, "percent_of_channels_reflected": 71.1, "program's_estimate_of_the_k_sum's_error_in_the_conductance_percent": 0.8}, "PBEsol+SOC": {"no_result": "It ran out of memory."}}, "range_across_methods_as_percent_of_their_mean": 28.9, "resistivity_that_one_such_boundary_across_a_line_every_10_nm_would_add_uOhm_cm": {"r²SCAN": 70.5, "PBEsol": 65.7, "LAK": 87.2}, "copper_calculated_likewise": {"boundary": "Σ5 (210)[001] symmetric tilt boundary", "specific_resistance_fOhm_m2": {"r²SCAN": 0.142, "PBEsol": 0.14, "LAK": 0.146}, "this_boundary's_over_that": {"r²SCAN": 50, "PBEsol": 47, "LAK": 60}}, "the_boundary": {"about": "In r²SCAN, for the clean boundary in the periodic bicrystal. A bond joins unlike atoms within 3.24 Å. An atom is disturbed if its neighbours lie, as a root mean square, over a tenth of the shortest bond from their places in either grain.", "lattice_constants_A": [2.994, 2.994, 2.994], "energy_J_m2": 1.328, "excess_volume_A3_per_A2": 0.41, "repeat's_area_A2": 128.0, "the_boundary's_plane_is": "no mirror or glide plane", "disturbed_atoms_per_nm2": 39.1, "net_bonds_missing_per_nm2": 15.6, "shortest_distances_A": {"bicrystal": {"Al–Al": 2.51, "Al–Ir": 2.38, "Ir–Ir": 2.74}, "bulk": {"Al–Al": 2.99, "Al–Ir": 2.59, "Ir–Ir": 2.99}}}, "its_electrons": {"method": "r²SCAN", "percent_reflected_at_0.15_eV_below_the_Fermi_level_at_it_and_0.15_eV_above": [60, 68, 74], "least_and_most_Bader_charge_e": {"between_the_crystals": {"Ir": [-2.69, -1.99], "Al": [2.06, 2.33]}, "in_the_lower_crystal": {"Ir": -2.33, "Al": 2.33}}}, "structure": {"repeat_in_the_plane_A": [[8.4672, 0.0, 0.0], [-2.1168, 15.1169, 0.0]], "lower_crystal": {"fills_the_heights_below_A": 0.21, "vectors_A": [[4.2336, 0.0, 0.0], [-2.1168, 15.1169, 0.0], [0.0, -2.9641, 0.4192]], "atoms_A": [["Ir", -1.064, 16.302, 4.087], ["Al", -1.064, 15.116, 6.393]]}, "atoms_between_A": [["Ir", 3.169, 12.744, 0.324], ["Ir", -1.065, 12.744, 0.324], ["Al", 5.286, 11.263, 0.515], ["Al", 1.053, 11.263, 0.515], ["Ir", 3.169, 9.784, 0.748], ["Ir", -1.064, 9.784, 0.748], ["Al", 5.286, 8.303, 0.936], ["Al", 1.053, 8.303, 0.937], ["Ir", 3.17, 6.826, 1.162], ["Ir", 7.404, 6.826, 1.162], ["Al", 5.286, 5.341, 1.35], ["Al", 1.053, 5.341, 1.351], ["Ir", 3.17, 3.859, 1.57], ["Ir", 7.404, 3.859, 1.57], ["Al", 5.286, 2.374, 1.769], ["Al", 1.053, 2.375, 1.769], ["Ir", 3.168, 0.887, 1.985], ["Ir", 7.401, 0.887, 1.984], ["Al", 3.168, 14.52, 2.196], ["Al", -1.065, 14.52, 2.196], ["Ir", 1.051, 13.037, 2.411], ["Ir", 5.283, 13.037, 2.412], ["Al", 3.168, 11.56, 2.627], ["Al", -1.065, 11.561, 2.627], ["Ir", 1.053, 10.084, 2.843], ["Ir", 5.286, 10.083, 2.844], ["Al", 3.17, 8.605, 3.052], ["Al", -1.064, 8.606, 3.05], ["Ir", 1.054, 7.128, 3.252], ["Ir", 5.287, 7.129, 3.251], ["Al", 3.17, 5.645, 3.458], ["Al", 7.404, 5.644, 3.456], ["Ir", 1.054, 4.157, 3.644], ["Ir", 5.287, 4.158, 3.642], ["Al", 3.169, 2.668, 3.863], ["Al", 7.404, 2.669, 3.861], ["Ir", 1.05, 1.178, 4.058], ["Ir", 5.284, 1.176, 4.06], ["Al", 1.05, 14.808, 4.298], ["Al", 5.286, 14.807, 4.295], ["Ir", -1.067, 13.329, 4.497], ["Ir", 3.165, 13.328, 4.5], ["Al", 1.051, 11.86, 4.74], ["Al", 5.286, 11.857, 4.737], ["Ir", -1.064, 10.387, 4.948], ["Ir", 3.17, 10.388, 4.951], ["Al", 1.054, 8.918, 5.156], ["Al", 5.287, 8.916, 5.164], ["Ir", 7.405, 7.435, 5.346], ["Ir", 3.17, 7.436, 5.35], ["Al", 1.055, 5.943, 5.556], ["Al", 5.288, 5.951, 5.547], ["Ir", 7.405, 4.454, 5.713], ["Ir", 3.172, 4.454, 5.717], ["Al", 1.056, 2.964, 5.937], ["Al", 5.288, 2.964, 5.929], ["Ir", 7.406, 1.468, 6.127], ["Ir", 3.166, 1.468, 6.13], ["Al", 1.054, -0.023, 6.391], ["Al", 5.285, -0.033, 6.391], ["Ir", 5.29, 13.614, 6.584], ["Ir", 1.042, 13.619, 6.594], ["Al", -1.065, 12.157, 6.866], ["Al", 3.169, 12.155, 6.864], ["Ir", 1.047, 10.7, 7.074], ["Ir", 5.293, 10.702, 7.077], ["Al", -1.066, 9.24, 7.284], ["Al", 3.174, 9.249, 7.296], ["Ir", 1.056, 7.757, 7.43], ["Ir", 5.288, 7.752, 7.439], ["Al", 7.406, 6.241, 7.642], ["Al", 3.174, 6.236, 7.651], ["Ir", 5.295, 4.743, 7.763], ["Ir", 1.054, 4.735, 7.779], ["Al", 7.416, 3.237, 8.025], ["Al", 3.172, 3.244, 8.032], ["Ir", 5.294, 1.768, 8.163], ["Ir", 1.064, 1.764, 8.187], ["Al", 7.401, 0.252, 8.457], ["Al", 3.189, 0.265, 8.492], ["Ir", 3.172, 13.911, 8.654], ["Ir", -1.065, 13.908, 8.683], ["Al", 1.074, 12.476, 9.069], ["Al", 5.262, 12.485, 9.089], ["Ir", 3.172, 11.008, 9.213], ["Ir", -1.065, 11.027, 9.242], ["Al", 1.057, 9.582, 9.443], ["Al", 5.285, 9.591, 9.452], ["Ir", -1.066, 8.073, 9.525], ["Ir", 3.178, 8.068, 9.531], ["Al", 1.063, 6.559, 9.639], ["Al", 5.291, 6.53, 9.679], ["Ir", 3.171, 5.017, 9.809], ["Ir", 7.413, 5.006, 9.809], ["Al", 5.308, 3.487, 10.056], ["Al", 1.11, 3.441, 10.2], ["Ir", 7.485, 2.009, 10.254], ["Ir", 3.274, 2.041, 10.289], ["Al", 1.199, 0.577, 10.465], ["Al", 5.284, 0.57, 10.478], ["Ir", 5.349, 14.34, 10.785], ["Ir", 1.148, 14.207, 10.836], ["Al", -1.081, 12.889, 11.324], ["Ir", 1.066, 11.361, 11.477], ["Ir", 5.265, 11.409, 11.498], ["Al", 3.17, 9.896, 11.615], ["Ir", 1.054, 8.355, 11.627], ["Al", -1.061, 9.904, 11.63], ["Ir", 5.288, 8.353, 11.635], ["Al", 3.158, 6.765, 11.668], ["Al", 7.388, 6.79, 11.669], ["Ir", 1.023, 5.336, 11.719], ["Ir", 5.289, 5.251, 11.76], ["Al", 3.31, 13.367, 12.031], ["Al", 7.041, 3.457, 12.195], ["Ir", 6.15, 1.126, 12.677], ["Ir", 2.325, 1.113, 12.679], ["Al", 0.003, 0.594, 12.679], ["Al", 4.239, 3.024, 12.681], ["Al", 1.449, 3.443, 13.153], ["Al", 0.923, 13.373, 13.323], ["Ir", 3.181, 5.248, 13.596], ["Ir", 7.437, 5.347, 13.642], ["Al", 1.08, 6.786, 13.687], ["Al", 5.306, 6.771, 13.69], ["Ir", 3.181, 8.339, 13.723], ["Al", 5.297, 9.903, 13.729], ["Ir", -1.054, 8.371, 13.728], ["Al", 1.064, 9.898, 13.739], ["Ir", -1.03, 11.416, 13.856], ["Ir", 3.172, 11.356, 13.879], ["Al", 5.316, 12.89, 14.033], ["Ir", 3.088, 14.206, 14.517], ["Ir", -1.114, 14.341, 14.575], ["Al", 3.186, 0.572, 14.883], ["Al", 7.269, 0.578, 14.891], ["Ir", 5.196, 2.043, 15.07], ["Ir", 0.984, 2.009, 15.101], ["Al", 7.36, 3.444, 15.153], ["Al", 3.16, 3.489, 15.304], ["Ir", 1.052, 5.004, 15.546], ["Ir", 5.297, 5.022, 15.55], ["Al", 3.178, 6.53, 15.678], ["Al", 7.404, 6.563, 15.722], ["Ir", 5.293, 8.083, 15.828], ["Ir", 1.063, 8.061, 15.83], ["Al", -1.051, 9.595, 15.908], ["Al", 3.177, 9.58, 15.91], ["Ir", 5.299, 11.032, 16.116], ["Ir", 1.065, 11.006, 16.143], ["Al", -1.027, 12.485, 16.268], ["Al", 3.161, 12.477, 16.286], ["Ir", 5.299, 13.911, 16.675], ["Ir", 1.063, 13.911, 16.703], ["Al", 5.28, 0.266, 16.864], ["Al", 1.067, 0.254, 16.9], ["Ir", 7.405, 1.766, 17.17], ["Ir", 3.175, 1.769, 17.195], ["Al", 5.297, 3.246, 17.326], ["Al", 1.052, 3.238, 17.331], ["Ir", 7.413, 4.736, 17.579], ["Ir", 3.173, 4.744, 17.595], ["Al", 5.294, 6.239, 17.707], ["Al", 1.061, 6.24, 17.715], ["Ir", 3.179, 7.752, 17.918], ["Ir", -1.054, 7.76, 17.928], ["Al", 1.064, 9.25, 18.062], ["Al", 5.296, 9.242, 18.072], ["Ir", -1.059, 10.704, 18.281], ["Ir", 3.187, 10.701, 18.282], ["Al", 1.065, 12.156, 18.494], ["Al", 5.299, 12.159, 18.491], ["Ir", 3.192, 13.619, 18.763], ["Ir", -1.055, 13.616, 18.773], ["Al", 7.414, -0.022, 18.966], ["Al", 3.183, -0.033, 18.967], ["Ir", 1.063, 1.469, 19.231], ["Ir", 5.302, 1.469, 19.227], ["Al", 7.412, 2.965, 19.42], ["Al", 3.18, 2.966, 19.429], ["Ir", 1.062, 4.455, 19.645], ["Ir", 5.296, 4.456, 19.641], ["Al", 7.413, 5.945, 19.801], ["Al", 3.179, 5.952, 19.811], ["Ir", 1.063, 7.438, 20.009], ["Ir", 5.298, 7.436, 20.008], ["Al", -1.053, 8.921, 20.199], ["Al", 3.181, 8.917, 20.194], ["Ir", 1.065, 10.389, 20.406], ["Ir", 5.298, 10.389, 20.409], ["Al", -1.052, 11.858, 20.621], ["Al", 3.184, 11.861, 20.618], ["Ir", 1.07, 13.329, 20.858], ["Ir", 5.301, 13.33, 20.861], ["Al", -1.051, 14.808, 21.062], ["Al", 3.184, 14.809, 21.06], ["Ir", 3.184, 1.177, 21.297], ["Ir", 7.418, 1.179, 21.299], ["Al", 1.064, 2.67, 21.496], ["Al", 5.299, 2.669, 21.493], ["Ir", 3.181, 4.159, 21.715], ["Ir", 7.414, 4.159, 21.713], ["Al", 1.063, 5.647, 21.9], ["Al", 5.298, 5.646, 21.9], ["Ir", 3.181, 7.13, 22.105], ["Ir", 7.414, 7.13, 22.104], ["Al", 1.064, 8.607, 22.306], ["Al", 5.298, 8.607, 22.305], ["Ir", 3.181, 10.086, 22.513], ["Ir", -1.052, 10.086, 22.514], ["Al", 1.066, 11.562, 22.732], ["Al", 5.298, 11.563, 22.733], ["Ir", 3.183, 13.038, 22.948], ["Ir", -1.05, 13.038, 22.948], ["Al", 1.066, 14.52, 23.162], ["Al", 5.299, 14.521, 23.162], ["Ir", 5.3, 0.888, 23.372], ["Ir", 1.066, 0.887, 23.372], ["Al", 3.182, 2.374, 23.587], ["Al", 7.415, 2.375, 23.587], ["Ir", 5.298, 3.86, 23.787], ["Ir", 1.064, 3.86, 23.787], ["Al", 3.181, 5.344, 24.006], ["Al", 7.414, 5.344, 24.005], ["Ir", 5.298, 6.827, 24.193], ["Ir", 1.064, 6.827, 24.193], ["Al", 3.181, 8.305, 24.421], ["Al", -1.053, 8.304, 24.421], ["Ir", 5.298, 9.786, 24.608], ["Ir", 1.064, 9.786, 24.608], ["Al", 3.181, 11.265, 24.843], ["Al", -1.053, 11.265, 24.844]], "upper_crystal": {"fills_the_heights_above_A": 24.936, "vectors_A": [[-4.2336, 0.0, 0.0], [2.1168, -15.1169, 0.0], [0.0, 2.9641, 0.4192]], "atoms_A": [["Ir", 7.414, -1.185, 16.657], ["Al", 7.414, 0.001, 18.963]]}}, "notes_on_the_results": {"doubts": ["In r²SCAN, PBEsol and LAK: a crystal's potential in the slab strays from its bulk's by over 0.15 eV somewhere, so the slab may be too short.", "In the transmission's longer slab r²SCAN leaves a force of 0.17 eV/Å on a relaxed atom."]}, "run_times": ["r²SCAN relaxation between two leads, in our DFT code, in which at least one calculation stopped for want of memory: 378 s on 32 vCPUs (AMD EPYC).", "r²SCAN relaxation between two leads, in our DFT code (364 atoms): 1,693 s on 32 vCPUs (Intel Xeon).", "r²SCAN transmission in our DFT code, in which at least one calculation stopped for want of memory: 5,857 s on 32 vCPUs (Intel Xeon).", "r²SCAN transmission in our DFT code (520 atoms): 9,180 s on one H100.", "PBEsol transmission in our DFT code (520 atoms): 2,175 s on one H100.", "transmission in our DFT code, with no result as it passed its time limit: 7,204 s on one H100.", "LAK transmission in our DFT code, in which at least one calculation stopped for want of memory: 3,496 s on 32 vCPUs (Intel Xeon).", "LAK transmission in our DFT code (520 atoms): 10,071 s on one H100.", "transmission in our DFT code, with no result as it ran out of memory, 3 runs: 40 to 47 s each on one H100.", "PBEsol+SOC transmission in our DFT code, in which at least one calculation stopped for want of memory, 3 runs: 3 to 7 s each on 32 vCPUs (AMD EPYC 9755, Intel Xeon)."]}